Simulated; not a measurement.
{"formula": "La2Zn4InSi3", "space_group": "P-4m2", "property": "electric field gradients and quadrupole couplings", "method": {"name": "r²SCAN", "program": "dft", "known_error": "In our tests on 74 crystals, 83 quadrupole couplings of various elements lay typically 10% from the measured ones, and within 25% four times in five, though small ones can be far off."}, "notes": ["The gradients are for atoms at rest. Vzz is the tensor's principal value of largest size. A coupling is the size of eQVzz/h, for the isotope's tabulated quadrupole moment Q (Stone, IAEA, INDC(NDS)-0833, 2021). A site's number counts its element's sites in the structure's order.", "Spin–orbit coupling is left out, which can move the gradients at and beside In. In our tests it moved some heavy elements' by next to nothing, and Bi's in Bi₂Se₃ by over half."], "caution": "Some of these results are doubtful; see the notes after them.", "structure": {"cell": {"a": 4.36, "c": 10.346}, "sites": [["La", "2g", 0, 0.5, 0.2436], ["Zn", "1a", 0, 0, 0], ["Zn", "1b", 0.5, 0.5, 0], ["Zn", "2g", 0, 0.5, 0.6411], ["In", "1c", 0.5, 0.5, 0.5], ["Si", "1d", 0, 0, 0.5], ["Si", "2g", 0, 0.5, 0.8726]], "relaxed_in": "r²SCAN", "starting_structure": "a calculated one from the Alexandria database"}, "values": {"sites": {"La": {"Vzz_1e21_V_per_m2": 4.89, "asymmetry": 0.5, "isotope": "139La", "quadrupole_coupling_size_MHz": 24.4, "highest_NQR_line_MHz": 5.08}, "Zn1": {"Vzz_1e21_V_per_m2": -2.73, "asymmetry": 0.0, "isotope": "67Zn", "quadrupole_coupling_size_MHz": 8.07, "highest_NQR_line_MHz": 2.42}, "Zn2": {"Vzz_1e21_V_per_m2": -2.79, "asymmetry": 0.0, "isotope": "67Zn", "quadrupole_coupling_size_MHz": 8.22, "highest_NQR_line_MHz": 2.46}, "Zn3": {"Vzz_1e21_V_per_m2": 2.09, "asymmetry": 0.01, "isotope": "67Zn", "quadrupole_coupling_size_MHz": 6.17, "highest_NQR_line_MHz": 1.85}, "In": {"Vzz_1e21_V_per_m2": -15.9, "asymmetry": 0.0, "Vzz_axis": "along c", "isotope": "115In", "quadrupole_coupling_size_MHz": 297, "highest_NQR_line_MHz": 49.6}, "Si1": {"Vzz_1e21_V_per_m2": -3.5, "asymmetry": 0.0}, "Si2": {"Vzz_1e21_V_per_m2": 0.73, "asymmetry": 0.02}}}, "ground_state": {"method": "r²SCAN", "program": "dft", "energy_above_hull_meV_per_atom": 60, "magnetic_order": "none"}, "notes_on_the_results": {"notes": ["By Löwdin's projections, In's p orbital along the axis of Vzz holds 1.08 electrons, and the two across it 0.79 each on average. These counts move charge from anions to cations, so they compare only between sites with like neighbours, and to about 0.03 electron. In our tests such counts followed large changes of a gradient, but not always those of about 10%.", "At La, Zn1, Zn2, Zn3, Si1 and Si2, a coarser mesh of k-points may change the gradient by up to a quarter, or by 0.04 × 10²¹ V/m² where it is small."]}, "run_times": {"this_property": ["r²SCAN single point with electric field gradients, 2 runs (10 atoms): 13 s (968 k-points) and 31 s (1,960 k-points) on 16 vCPUs (AMD EPYC).", "r²SCAN single point (10 atoms, 432 k-points): 33 s on 4 vCPUs (AMD EPYC).", "Together these used 14 vCPU-minutes."]}}